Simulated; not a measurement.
{"fragment": "C", "formula": "C", "covered_by": "O*, 10 in the cell, or 10.7 a nm²", "face": "NiAl(110)", "about": "Part of a network of reactions for the thermal atomic layer deposition of NiAl on itself. The slab was cut from the crystal at rev-vdW-DF2's lattice (a = 2.881 Å), and is 6.2 Å thick, with its lowest 50% of atoms held and Al and Ni outermost. In rev-vdW-DF2 it had the lowest surface energy of 8 endings of 5 low-index faces that aren't polar, each in its smallest cell, at chemical potentials midway between those of the film's equilibria with its two neighbouring solids. In rev-vdW-DF2's tests of this slab with Cl, CO and an adatom, a finer k-mesh than the energies' moved an energy of adsorption by up to 0.02 eV (1.2%), a wider cell (where the site was the same) by 0.01 eV (1.1%), and more held layers by 0.04 eV (2.9%), where the percentages are of those energies' mean size.", "method": "Plane-wave PAW DFT in our DFT code. rev-vdW-DF2 made the structures and vibrations, from starts that learned potentials proposed, and r²SCAN+rVV10, optB88-vdW and RPBE are single points on those structures. optB88-vdW is close kin to rev-vdW-DF2, so their agreement shows little. RPBE has no dispersion, so it binds large fragments too weakly, to the slab and to each other. A star marks what is adsorbed. Energies are electronic, with no zero-point energy unless they say so. PET-MAD ran with D3 dispersion. The slab is Al32Ni32, with its lowest 32 atoms held, in a cell of 0.94 nm² by 20 Å, with a dipole correction. Its k-mesh is 2×2 shifted for structures and 3×3 for energies, which are extrapolated from a Gaussian smearing of 0.2 eV. Each energy had a search for lower electronic states. rev-vdW-DF2's also tested for a magnet, and the other methods have spin only where it found one. In a bond or a structure the slab's atoms are marked (s) and the layer's (l), and z is from the slab's highest atom under the layer alone. Atoms count as bonded within 1.22 times the sum of their covalent radii plus 0.1 Å, and hollows of different stacking aren't told apart. Wavenumbers are with the slab held still, so by the reduced mass the stretch of a bond to one of its atoms is too low, by up to about half where that atom is much the lighter. The layer is held still too, so the stretch of a heavy atom's bond to one of its light atoms can be several times too low. The layer's copies are spectators, and whatever the equation names is added to them. Every structure has that same count, which stay whole on the slab but are arranged anew, and its energy is taken against the layer alone, as its own search arranged it, which needn't be the lowest way. What is added can squeeze the spectators into the rest of a small cell, which can cost more than on a wide face at this coverage. Only a metal atom that is added, bare or in a complex, may bond to spectators, and not if one of its ligands is their like. Any other bond to one counts as another species, and so as another step. Whether such a layer would form, or last at a process's temperature, isn't tested here.", "the_layer_alone_in_rev-vdW-DF2": {"copies_by_their_bonds": {"O to 2 Al and 1 Ni": 8, "O to 2 Al": 2}, "it_rebuilds_the_face": "It moves atoms of the slab by up to about 1.0 Å."}, "known_errors": ["Against 9 binding energies of H, O and small molecules on Ru, Rh and Ir, derived from measurements, the mean absolute error was 0.33 eV (29% of the mean size) in rev-vdW-DF2, 0.49 (43%) in r²SCAN+rVV10, 0.33 (29%) in optB88-vdW and 0.29 (25%) in RPBE. In rev-vdW-DF2, all of them were too strong. RPBE's error is mostly that of NH₃ and two alkanes, which it binds too weakly or not at all. In rev-vdW-DF2, 7 differences between them of over 0.2 eV (0.61 on average) were 25% off, and 100% had the right sign. So rev-vdW-DF2 missed our pass mark (0.2 eV and 25%, with differences under 50% off and 85% right in sign). Trends between faces are barely tested. No measured case had a halogen, a precursor or a large ligand, or was on Mo or a compound.", "That check is of clean faces. Among spectators only two values were checked, water's binding among O on Ru and CO's barrier to burning among O on Rh (with 0.44 of a layer, against the measured 0.5), and the mean absolute error was 0.18 eV (20% of the mean size) in rev-vdW-DF2, 0.33 (37%) in r²SCAN+rVV10, 0.18 (21%) in optB88-vdW and 0.27 (30%) in RPBE. These are too few for a pass.", "A lower arrangement may exist. A fragment that is no step's reactant has seldom had such a start.", "Of 161 random states and tops on covered faces, a search twice as long from another seed found one lower by over 0.1 eV for 29 (18%), by 1.12 eV at most, and only a higher one for 25. It found one for 1 of the 2 that had none.", "In 14 random cases with no spin in the narrower cells, VASP's r²SCAN+rVV10 gave the saddles' heights over their two ends within 0.008 eV of this program's on average (1.0% of their mean size), and 0.04 eV at worst."], "search": "The learned potential PET-MAD relaxed 56 starts, and then 32 changes to the lowest. Another learned potential relaxed the lowest again. DFT relaxed 2 of the proposed structures.", "reaction": "CH4(g) → C* + 2 H2(g)", "its_energy_eV": {"covered": {"rev-vdW-DF2": 2.23, "r²SCAN+rVV10": 2.42, "optB88-vdW": 2.08, "RPBE": 2.57, "range": "0.49 eV, 21% of their mean size (0.34 eV without RPBE)", "signs": "agree"}, "clean": {"rev-vdW-DF2": 2.02, "r²SCAN+rVV10": 2.08, "optB88-vdW": 2.0, "RPBE": 2.4}}, "rise_from_the_clean_face_eV": {"rev-vdW-DF2": 0.22, "r²SCAN+rVV10": 0.34, "optB88-vdW": 0.08, "RPBE": 0.17, "range": "0.26 eV, 128% of their mean size (0.26 eV without RPBE)", "signs": "agree"}, "in_rev-vdW-DF2": {"bonded": "C to 3 Al and 2 Ni", "bonded_on_the_clean_face": "C to 3 Al and 2 Ni", "bonds_to_the_slab_Å": {"C1–Ni(s)": [1.82, 1.82], "C1–Al(s)": [1.99, 1.99, 2.15]}, "bader_charge_e": -1.95, "work_function_eV": {"the_layer_alone": 5.43, "with_it": 5.19}, "wavenumbers_cm-1": "413 638 778", "to_the_nearest_spectators_Å": ["C1–O(l) 3.17", "C1–O(l) 3.17", "C1–O(l) 3.17"], "structure_Å": "C1 0.00 0.00 -0.86; Al(s) 0.00 0.00 -3.01; Al(s) -1.58 1.12 -0.42; Al(s) 1.58 -1.12 -0.42; Ni(s) 1.02 1.44 -1.31; Ni(s) -1.02 -1.44 -1.31; O(l) 2.91 -0.26 0.35; O(l) -1.22 2.66 0.35; O(l) -2.91 0.26 0.35"}, "notes_on_the_results": {"doubts": ["C*, with the layer, moves an atom of the slab by about 1.28 Å, so it doesn't simply lie on the face as that was cut."]}, "run_times": ["a search for a fragment's layers with the learned potential PET-MAD (80 atoms): 1,300 s on 16 vCPUs (AMD EPYC).", "anneals by molecular dynamics, and relaxations with a learned potential, and not DFT (74 atoms): 142 s on one shared H100.", "relaxations with a learned potential, and not DFT, 2 runs (74 to 75 atoms): 1 to 2 s each on one shared H100.", "rev-vdW-DF2 relaxation of a slab in our DFT code, 7 runs (74 to 75 atoms): 39 to 60 s each on 16 vCPUs (AMD EPYC, Intel Xeon).", "rev-vdW-DF2 single point on a slab in our DFT code, with a search for lower electronic states, 4 runs (74 to 75 atoms): 15 to 320 s each on 16 vCPUs (AMD EPYC).", "a search for a fragment's poses with the learned potential PET-MAD (65 atoms): 40 s on 16 vCPUs (AMD EPYC).", "a search for a fragment's poses among spectators with the learned potential PET-MAD (75 atoms): 245 s on 16 vCPUs (AMD EPYC).", "r²SCAN+rVV10 single point on a slab in our DFT code, with a search for lower electronic states, 2 runs (74 to 75 atoms): 63 to 254 s each on 16 vCPUs (AMD EPYC, Intel Xeon).", "optB88-vdW single point on a slab in our DFT code, with a search for lower electronic states, 2 runs (74 to 75 atoms): 30 to 32 s each on 16 vCPUs (AMD EPYC).", "RPBE single point on a slab in our DFT code, with a search for lower electronic states, 2 runs (74 to 75 atoms): 17 to 58 s each on 16 vCPUs (AMD EPYC, Intel Xeon).", "rev-vdW-DF2 force constants of an adsorbate by finite differences in our DFT code (75 atoms): 58 s on 16 vCPUs (AMD EPYC)."]}